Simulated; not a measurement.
{"formula": "MnP2O7", "space_group": "P2_1/c", "property": "magnetic ground state among collinear orders", "method": {"name": "r²SCAN+U (U = 1.7 eV on Mn)", "program": "dft", "known_error": "On oxides and halides with a U in our tests, it told rightly whether a magnet has a net moment or is an antiferromagnet in 158 of 184, missed measured ordered moments by 0.3 μB on average, and gave an order to 10 of 11 that really have none. Its competing phases and elements may have used any of our builds. Put on one zero, their energies agreed within 0.13 meV per atom in nine of ten, but about one magnetic run in fifty ended in another state."}, "notes": ["The moments are spins alone, and a site's is that within a sphere whose radius is about 0.4 of its atom's shortest bond.", "A label such as Mn1 counts that element's sites, in the structure's order.", "In our tests on oxides, the gap in r²SCAN with a U missed measured ones by 0.5 eV on average, and was about as often too wide as too narrow."], "caution": "Some of these results are doubtful; see the notes after them.", "values": {"magnetic_order": "ferrimagnetic", "kind_of_order_is_decided_in_this_method": true, "net_moment_μB_per_formula_unit": 0.0, "site_moments_μB": {"Mn1": 2.57, "Mn2": -2.56}, "list_of_orders": [{"order": "the ground state's order (spins opposed in all of the Mn1–Mn2 pairs at 4.59 Å, all at 5.21 Å and all at 6.85 Å)", "energy_meV_per_magnetic_atom": -2.1}, {"order": "spins opposed in half of the Mn1–Mn2 pairs at 4.59 Å, half at 5.21 Å and half at 6.85 Å", "energy_meV_per_magnetic_atom": -2.0}, {"order": "spins opposed in all of the Mn1–Mn2 pairs at 4.59 Å, half at 5.21 Å and all at 6.85 Å", "energy_meV_per_magnetic_atom": -1.7}, {"order": "spins opposed in all of the Mn1–Mn2 pairs at 4.59 Å, half at 5.21 Å and none at 6.85 Å", "energy_meV_per_magnetic_atom": -1.7}, {"order": "parallel spins", "energy_meV_per_magnetic_atom": 0}]}, "structure": {"cell": {"a": 7.035, "b": 7.678, "c": 9.307, "beta": 113.28}, "sites": [["Mn", "2a", 0, 0, 0], ["Mn", "2d", 0.5, 0, 0.5], ["P", "4e", 0.0674, 0.1751, 0.3188], ["P", "4e", 0.3454, 0.746, 0.2074], ["O", "4e", 0.0619, 0.1782, 0.1536], ["O", "4e", 0.11, 0.1408, 0.8852], ["O", "4e", 0.1559, 0.6215, 0.1898], ["O", "4e", 0.21, 0.0362, 0.4233], ["O", "4e", 0.2629, 0.599, 0.5992], ["O", "4e", 0.4546, 0.7046, 0.8787], ["O", "4e", 0.4935, 0.6355, 0.1647]], "relaxed_in": "r²SCAN+U (U = 1.7 eV on Mn)", "starting_structure": "a calculated one from the Materials Project"}, "ground_state": {"method": "r²SCAN+U", "program": "dft", "energy_above_hull_meV_per_atom": 0}, "notes_on_the_results": {"notes": ["By their coarse meshes of k-points, the list's energies can be several meV off.", "Its opposed Mn moments are equal, as in an antiferromagnet, and it counts as ferrimagnetic only because no symmetry relates their sites. Spins are opposed in all of the Mn1–Mn2 pairs at 4.59 Å and in all at 5.21 Å.", "This is the lowest state found from 21 collinear starts. The list's distances and energies, per Mn, are from rougher runs with fewer k-points, on the structure relaxed from parallel spins. With the full k-points, and relaxed only where that promised a gain, this state lies 2.0 meV per Mn below parallel spins. Relaxing this order promised next to no gain, so its structure is the one to which the parallel start relaxed. In rougher runs, whose k-points may differ, another magnetic order lies only 0.8 meV per Mn above the one that is given, and has a gap in r²SCAN+U that is about 0.4 eV wider. The list leaves out further states, from −1.3 up."]}}